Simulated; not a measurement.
{"formula": "TlBa2PuF8", "space_group": "I-4m2", "property": "magnetic ground state among collinear orders", "method": {"name": "r²SCAN+U (U = 1 eV on Pu)", "program": "dft", "known_error": "Our tests don't give its error for the magnetic order of a compound of Np or Pu, and it can choose the wrong order, or give one to a crystal that really has none."}, "notes": ["The moments are spins alone, and a site's is that within a sphere whose radius is about 0.4 of its atom's shortest bond.", "The values with spin–orbit coupling rest on a further run, with no atom moved and the spins started along c. All the others leave it out. A small change in an actinide's spin doesn't show that the coupling matters little.", "The moments on plutonium are the spins alone, without the orbital moment, which opposes the spin and is usually as large or larger. The real moments on plutonium, and their order, may be quite different, or they may vanish. With five 5f electrons plutonium's real moment is about 1 μB at most, and with six it is zero, so a larger spin here doesn't mean a larger real moment.", "With spin–orbit coupling a gap in r²SCAN+U is usually too narrow, so it needn't be nearer the real one than the gap without."], "caution": "Some of these results are doubtful; see the notes after them.", "structure": {"cell": {"a": 6.046, "c": 12.333}, "sites": [["Tl", "2a", 0, 0, 0], ["Ba", "2b", 0, 0, 0.5], ["Ba", "2c", 0, 0.5, 0.25], ["Pu", "2d", 0, 0.5, 0.75], ["F", "16j", 0.2237, 0.2591, 0.638]], "relaxed_in": "r²SCAN+U (U = 1 eV on Pu)", "starting_structure": "a calculated one from the Alexandria database"}, "values": {"magnetic_order": "ferromagnetic", "kind_of_order_is_decided_in_this_method": false, "net_moment_μB_per_formula_unit": 5.0, "magnetisation_T": 0.26, "site_moments_μB": {"Pu": 4.49}, "with_spin_orbit": {"sizes_of_spin_moments_μB": {"Pu": 4.34}, "net_spin_moment_μB_per_formula_unit": 4.85}, "without_it_on_the_same_k_points": {"sizes_of_spin_moments_μB": {"Pu": 4.49}, "net_spin_moment_μB_per_formula_unit": 5.0}, "list_of_orders": [{"order": "spins opposed in none of the Pu–Pu pairs at 6.05 Å and all at 7.47 Å", "energy_meV_per_magnetic_atom": -0.1}, {"order": "spins opposed in all of the Pu–Pu pairs at 6.05 Å and none at 7.47 Å", "energy_meV_per_magnetic_atom": -0.1}, {"order": "parallel spins", "energy_meV_per_magnetic_atom": 0}, {"order": "spins opposed in half of the Pu–Pu pairs at 6.05 Å and all at 7.47 Å", "energy_meV_per_magnetic_atom": 0.0}]}, "ground_state": {"method": "r²SCAN+U", "program": "dft", "energy_above_hull_meV_per_atom": 21}, "notes_on_the_results": {"notes": ["By their coarse meshes of k-points, the list's energies can be several meV off.", "The lowest orders that were compared lie within 1 meV per magnetic atom of each other, so in this method the crystal would order only below about 10 K, if at all, unless other pairs of spins couple more strongly.", "The magnetic order is undecided, since the lowest states are too close to rank with confidence. One of them has opposed spins and no net moment, and the values are for another.", "This is the lowest state found from six collinear starts. The list's distances and energies, per Pu, are from rougher runs with fewer k-points, on the structure relaxed from parallel spins. With the full k-points, and relaxed only where that promised a gain, the best other state lies within 0.1 meV per Pu of it. The list leaves out further states, from 0.0 up.", "An order of the f orbitals strains the crystal by up to 0.6% and shifts atoms by up to 0.03 Å, which is averaged out in the structure that is given. Before that averaging, Pu has 8 F (2 at 2.39 and 6 at 2.43 Å).", "The electrons with a U may settle in several states, and this is the lowest that a search found in this cell. The orbitals with a U have less symmetry than the starting structure, and the atoms were free to follow. A run that starts from free atoms' orbitals, with high parallel spins, ends instead in another insulating state. That lies 6 meV per atom above the lowest state that a search of the orbitals finds, with both on a starting guess that a learned potential had relaxed and DFT hadn't."]}}